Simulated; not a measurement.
{"formula": "BiAlO3", "space_group": "R3c", "property": "Seebeck coefficient against doping and temperature", "of": {"carriers": "holes"}, "method": {"name": "Boltzmann equation at a constant relaxation time, on HSE06's bands with spin–orbit coupling, as our own script fitted them to its levels and r²SCAN's", "program": "The DFT code and BoltzTraP2 26.3.1"}, "notes": ["BoltzTraP2 interpolated the bands from 312 k-points that symmetry leaves distinct, and misses further points near the edges by about 1 meV.", "Each mass is that of one parabolic band with as many holes and the same conductivity or Seebeck coefficient.", "The values without an axis are for grains of all orientations side by side.", "While one sign of carrier conducts, the coefficient depends on how the relaxation time changes with energy, and not on its length. The second set of values has scattering in proportion to the density of states, which in doped crystals missed measurements by more, nearly always falling short, and sometimes had the wrong sign.", "Doping only moves the Fermi level in the static crystal's bands, which is crude at 10²¹ per cm³. Phonon drag and polarons are left out, and whether the crystal can be so doped or so heated isn't calculated.", "The remaining notes are on the crystal's structure and ground state.", "The measured crystal that matches it was made under high pressure, and may be only metastable at normal pressure.", "A real form can lie above another if it is made at high pressure or temperature. DFT can also misrank two forms, as r²SCAN puts rutile above anatase, and hcp Co above bcc.", "With spin–orbit coupling a gap in r²SCAN is usually too narrow, so it needn't be nearer the real one than the gap without."], "caution": "Some of these results are doubtful; see the notes after them.", "values": {"net_doping_per_cm3": [1e+18, 1e+19, 1e+20, 1e+21], "seebeck_coefficient_microvolt_per_K": {"300 K": [709, 511, 316, 143], "600 K": [801, 603, 405, 213], "900 K": [845, 647, 448, 253]}, "seebeck_coefficient_with_scattering_by_density_of_states_microvolt_per_K": {"300 K": [627, 430, 240, 89], "600 K": [740, 542, 345, 163], "900 K": [812, 614, 416, 229]}, "seebeck_coefficient_by_axis_microvolt_per_K": {"a": {"300 K": [711, 513, 319, 148], "600 K": [809, 611, 413, 222], "900 K": [851, 652, 454, 258]}, "c": {"300 K": [706, 508, 313, 136], "600 K": [790, 592, 394, 201], "900 K": [836, 638, 440, 244]}}, "conductivity_over_relaxation_time_1e18_per_ohm_m_s": {"300 K": [0.013, 0.13, 1.3, 12], "600 K": [0.011, 0.11, 1.1, 10], "900 K": [0.0088, 0.088, 0.88, 8.4]}, "conductivity_over_relaxation_time_by_axis_1e18_per_ohm_m_s": {"a": {"300 K": [0.011, 0.11, 1.1, 10], "600 K": [0.0093, 0.093, 0.92, 8.9], "900 K": [0.008, 0.08, 0.79, 7.7]}, "c": {"300 K": [0.017, 0.17, 1.7, 16], "600 K": [0.013, 0.13, 1.3, 12], "900 K": [0.01, 0.1, 1.0, 9.8]}}, "fermi_level_below_the_valence_band_top_eV": {"300 K": [-0.14, -0.08, -0.02, 0.06], "600 K": [-0.35, -0.24, -0.12, 0.02], "900 K": [-0.59, -0.41, -0.23, -0.04]}, "conductivity_mass_in_electron_masses": {"300 K": [2.1, 2.1, 2.2, 2.4], "600 K": [2.7, 2.7, 2.7, 2.8], "900 K": [3.2, 3.2, 3.2, 3.4]}, "seebeck_mass_in_electron_masses": {"300 K": [5.3, 5.3, 5.4, 5.7], "600 K": [5.4, 5.4, 5.4, 5.4], "900 K": [5.1, 5.1, 5.1, 5.0]}, "highest_power_factor_over_relaxation_time_1e10_W_per_m_K2_s": {"300 K": 24, "600 K": 45, "900 K": 54}, "doping_at_that_power_factor_per_cm3": {"300 K": 1e+21, "600 K": 1e+21, "900 K": 1e+21}, "seebeck_coefficient_at_that_power_factor_microvolt_per_K": {"300 K": 143, "600 K": 213, "900 K": 253}, "gap_of_these_bands_eV": 3.69}, "structure": {"cell": {"a": 5.373, "c": 13.358}, "sites": [["Bi", "6a", 0, 0, 0], ["Al", "6a", 0, 0, 0.2241], ["O", "18b", 0.1352, 0.3445, 0.295]], "relaxed_in": "r²SCAN", "starting_structure": "a measured one from the Crystallography Open Database"}, "ground_state": {"method": "r²SCAN", "program": "dft", "energy_above_hull_meV_per_atom": 53, "magnetic_order": "none"}, "notes_on_the_results": {"notes": ["The bands are r²SCAN's, corrected by a fit to HSE06's own levels at 47 k-points. Near the edges the fit misses a point that is left out of it by about 4 meV, on average.", "The bands have a gap of 3.69 eV, against a gap of 3.03 eV in r²SCAN with spin–orbit coupling.", "Within 0.3 eV of their top, the valence bands have maxima at a point near k = (0, 0.37, 1.13) (6 valleys, with one spin). Here k is in the reciprocal axes of the conventional cell. Valleys with a barrier of under 15 meV between them count as one. Where the coupling parts the spins, a valley that is named for a point may lie beside it.", "The highest power factor is sought among the dopings of 10¹⁷ to 10²¹ per cm³ that give the coefficient the carriers' own sign, and leave the Fermi level within 0.5 eV of the gap. At 300, 600 and 900 K it is still rising at one of those limits.", "The remaining notes are on the crystal's structure and ground state.", "Another structure of this formula, one built by analogy with a form of BiGaO₃, in space group Pcca, lies 7 meV per atom below the crystal.", "Without spin–orbit coupling, a wide gap in r²SCAN of an oxide of Bi is typically within about 10% of the measured edge of absorption."], "on_the_method": {"known_error": "In our only tests with gaps over 1 eV in r²SCAN, on three oxides and TiCoSb, whose gaps reach 2.2 eV, it fell short of all 14 measured coefficients, typically by a third."}}, "run_times": {"this_property": ["r²SCAN+SOC single point with band energies, 3 runs (10 atoms, 108 k-points): from 10 s (bands at 44 k-points) to 24 s (bands at 193 k-points) on 16 vCPUs (AMD EPYC), summing to 47 s.", "r²SCAN+SOC single point with band energies, 3 runs (10 atoms, 108 k-points): from 7 s (bands at 10 k-points) to 21 s (bands at 13 k-points) on 4 vCPUs (AMD EPYC), summing to 44 s.", "Gaussian-process model of a hybrid's correction to the bands, 3 runs: 2 to 3 s each on 4 vCPUs (AMD EPYC), summing to 8 s.", "HSE06+SOC single point with band energies, 2 runs (10 atoms, 4×4×4 k-mesh, light settings): 88 s (bands at 15 k-points) and 1.8 min (bands at 19 k-points) on 16 vCPUs (AMD EPYC).", "BoltzTraP2, band interpolation and Boltzmann transport (10 atoms, 12 bands, 312 irreducible k-points): 13 s on 4 vCPUs (AMD EPYC).", "BoltzTraP2, band interpolation and search for valleys (10 atoms, 12 bands, 312 irreducible k-points): 5 s on 4 vCPUs (AMD EPYC).", "Together these used 69 vCPU-minutes."]}}